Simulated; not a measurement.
{"formula": "C28H12F4I2N2", "space_group": "P-1", "property": "effective masses", "method": {"name": "r²SCAN+rVV10 without spin–orbit coupling or phonons, as the bare bands' conductivity masses, averaged over each edge's carriers at 300 K", "program": "The DFT code and BoltzTraP2 26.3.1"}, "notes": ["A carrier's mass is the harmonic mean over directions.", "The distance to the next band is the least at one k-point, among the states within 0.1 eV of the edge.", "A density-of-states mass gives the effective density of states at 300 K, and can lie under the conductivity mass where a band isn't parabolic.", "Spin–orbit coupling on its heavy atoms can change the masses markedly.", "Values are capped at 50 mₑ. A heavier mass is only rough, and the interpolation's noise can make it far too light.", "Coordinates of k are in the reciprocal axes of the conventional cell."], "caution": "Some of these results are doubtful; see the notes after them.", "structure": {"cell": {"a": 3.951, "b": 7.274, "c": 19.932, "alpha": 80.95, "beta": 84.55, "gamma": 82.56}, "sites": [["C", "2i", 0.0154, 0.0348, 0.0287], ["C", "2i", 0.0233, 0.0467, 0.2045], ["C", "2i", 0.0473, 0.0961, 0.0812], ["C", "2i", 0.0949, 0.1579, 0.1426], ["C", "2i", 0.199, 0.2497, 0.2676], ["C", "2i", 0.2249, 0.3319, 0.144], ["C", "2i", 0.2793, 0.377, 0.2088], ["C", "2i", 0.3008, 0.4578, 0.085], ["C", "2i", 0.3451, 0.3698, 0.5502], ["C", "2i", 0.4107, 0.5464, 0.2128], ["C", "2i", 0.4298, 0.6211, 0.0902], ["C", "2i", 0.4147, 0.3358, 0.4834], ["C", "2i", 0.4316, 0.5368, 0.5653], ["C", "2i", 0.4854, 0.6654, 0.1542], ["H", "2i", 0.0754, 0.0862, 0.7943], ["H", "2i", 0.2404, 0.28, 0.3176], ["H", "2i", 0.2528, 0.4251, 0.0358], ["H", "2i", 0.4502, 0.5801, 0.2624], ["H", "2i", 0.4874, 0.7188, 0.045], ["H", "2i", 0.4137, 0.2044, 0.8437], ["N", "2i", 0.074, 0.0916, 0.2653], ["I", "2i", 0.1458, 0.1705, 0.6262], ["F", "2i", 0.3314, 0.1805, 0.4643], ["F", "2i", 0.3699, 0.5785, 0.629]], "relaxed_in": "r²SCAN+rVV10", "starting_structure": "a measured one from the Crystallography Open Database"}, "values": {"electron_mass_mₑ": 9.3, "electron_masses_by_direction_mₑ": {"along a": 3.2, "at 20° from [01−1]": "over 50", "at 31° from [1−1−1]": "over 50"}, "electron_density_of_states_mass_mₑ": 6.7, "effective_density_of_conduction_states_at_300_K_per_cm3": 4.3e+20, "conduction_bottom_at": "Γ", "distance_to_the_next_conduction_band_eV": 0.6, "hole_mass_mₑ": 4.0, "hole_masses_by_direction_mₑ": {"along a": 1.4, "at 10° from the normal to the ac plane": "over 50", "at 11° from c": "over 50"}, "hole_density_of_states_mass_mₑ": 4.2, "effective_density_of_valence_states_at_300_K_per_cm3": 2.2e+20, "valence_top_at": "zone-boundary point k = (0, 0.5, 0.5)", "distance_to_the_next_valence_band_eV": 0.14}, "ground_state": {"method": "r²SCAN+rVV10", "program": "dft", "energy_above_hull_meV_per_atom": 401, "magnetic_order": "none"}, "notes_on_the_results": {"notes": ["The conduction band comes within 0.02 eV of its bottom at the zone-boundary point k = (0, 0.5, 0.5) too.", "Electrons, whose edge lies at Γ: 3.24 mₑ along a, 130 at 20° from [01−1] and 200 at 31° from [1−1−1], with a harmonic mean of 9.34. Their band comes within 0.02 eV of that edge at the zone-boundary point k = (0, 0.5, 0.5), where the gap counts as direct. Their density-of-states mass, with all bands and valleys, is 6.66 mₑ. At the edge's own wavevector, the next band lies 0.61 eV higher. Among the states within 0.1 eV of the edge, that vertical distance falls to about 0.60 eV.", "Holes, whose edge lies at the zone-boundary point k = (0, 0.5, 0.5): 1.38 mₑ along a, 51 at 10° from the normal to the ac plane and 92 at 11° from c, with a harmonic mean of 3.98. Their density-of-states mass, with all bands and valleys, is 4.20 mₑ. At the edge's own wavevector, the next band lies 0.32 eV lower. Among the states within 0.1 eV of the edge, that vertical distance falls to about 0.14 eV.", "HSE06 puts the valence top at Γ, so the holes' masses may differ from these.", "The remaining notes are on the crystal's structure and ground state.", "Its volume ends 7% smaller than in the measured structure from which it began. The calculation leaves out thermal and zero-point expansion.", "In our tests on crystals of molecules, so narrow a gap in r²SCAN+rVV10 was typically 25 to 40% narrower than HSE06's, which may itself be too narrow."], "on_the_method": {"known_error": "We have no test on crystals of molecules or on bands as narrow as its electrons' and holes', whose masses depend strongly on the functional, and whose real carriers often hop as small polarons."}}, "run_times": {"this_property": ["r²SCAN+rVV10 single point with band energies, 5 runs (48 atoms, 18 k-points): from 11 s (bands at 50 k-points) to 53 s (bands at 320 k-points) on 16 vCPUs, summing to 2.1 min.", "BoltzTraP2, band interpolation and Boltzmann transport (48 atoms, 4 bands, 392 irreducible k-points): 3 s on 4 vCPUs (Intel Xeon).", "Together these used 35 vCPU-minutes."]}}